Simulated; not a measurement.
{"formula": "NaScNb(PO4)3", "space_group": "R3c", "property": "band gap", "method": {"name": "HSE06, without phonons or spin–orbit coupling, but for the values that name the coupling", "program": "dft"}, "structure": {"cell": {"a": 8.752, "c": 22.161}, "sites": [["Na", "6a", 0, 0, 0.0014], ["Sc", "6a", 0, 0, 0.1411], ["Nb", "6a", 0, 0, 0.3532], ["P", "18b", -0.0045, 0.2878, 0.2462], ["O", "18b", 0.0035, 0.1948, 0.1907], ["O", "18b", 0.034, 0.1903, 0.9114], ["O", "18b", 0.1522, 0.4716, 0.25], ["O", "18b", 0.1586, 0.4704, 0.9705]], "relaxed_in": "r²SCAN", "starting_structure": "a calculated one from the Materials Project"}, "values": {"band_gap_eV": 4.18, "gap_type": "direct", "valence_top_at": "Γ", "conduction_bottom_at": "Γ", "least_direct_gap_eV": 4.18, "band_gap_with_spin_orbit_eV": 4.16}, "ground_state": {"method": "r²SCAN", "program": "dft", "energy_above_hull_meV_per_atom": 7, "band_gap_eV": 3.08, "magnetic_order": "none"}, "notes_on_the_results": {"notes": ["The gap with spin–orbit coupling is HSE06's, less the 0.02 eV that the coupling takes from the gap in r²SCAN on this structure."], "on_the_method": {"known_error": "In our tests on 35 oxides of early transition metals to which it gave over 4 eV, HSE06's gap was always wider than the measured one, mostly an edge of absorption, by 1.0 eV on average."}}, "run_times": {"this_property": ["HSE06 single point with band energies (36 atoms, 16 k-points, bands at 3 k-points): 45 s on 16 vCPUs (AMD EPYC).", "r²SCAN+SOC single point with band energies (36 atoms, 25 k-points, with a search for the band edges over many further k-points): 53 s on 16 vCPUs (AMD EPYC).", "Together these used 26 vCPU-minutes.", "Of these, the runs added for a study of the band edges with spin–orbit coupling (methods run: r²SCAN+SOC) used 14 vCPU-minutes.", "A calculation may also rest on runs that weren't added for it."]}}